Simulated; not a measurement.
{"property": "energy of a planar fault", "host": "Ru", "host_structure": "hcp", "fault": "I1 stacking fault on (0 0 0 1)", "condition": "+2% of biaxial strain", "series": ["The I1 stacking fault on (0 0 0 1) in hcp Ru, by biaxial strain"], "definition": "The energy is the excess over the perfect crystal, for each unit of the fault's area. The strain lies in the fault's plane, and the crystal is free along the normal.", "method": "r²SCAN, with plane waves and PAW, in a periodic cell of 11 atoms with no vacuum, and one fault in its 23 Å. The stacking defines the structure, so none was searched for. The atoms and the cell relaxed along the normal, keeping the threefold symmetry. The plane waves faded out smoothly about a cutoff of 450 eV, with Gaussian smearing of 0.2 eV, and energies are taken to zero width. It was relaxed on 22×22×3 (generalised) k-points, and its energy is on 40×40×5 (generalised). The DFT code's search for lower electronic states ran on each final structure, and included magnetic ones. PBEsol, RPBE and LDA repeated it as single points on r²SCAN's structures, at 360, 360 and 360 eV. The structures were scaled by 0.996 for PBEsol, 1.011 for RPBE and 0.990 for LDA, which brings the pure host to that functional's own volume. There is no spin–orbit coupling, and no vibration or temperature. Neighbours are listed out to 3.22 Å, or to 1.22 times the nearest one's distance if that is more.", "known_errors": "Against measured intrinsic faults in eight fcc metals, three of them from compilations, the median error was 7% (11 mJ/m²) in r²SCAN, 9% in PBEsol and 21% in RPBE. Other stackings weren't checked, nor any hcp metal but Co. Cells half as long again moved 14 faults' energies by 1.2 mJ/m² (0.5%) on average, and at most by 9 (2.5%). A metal's expansion is an estimate, corrected by the finer mesh's stress and a guessed stiffness, and can differ by 0.05 Å from its relaxed structure's. The effect of strain or of carriers hasn't been checked against measurements.", "fault_energy_mJ_per_m2": {"r2SCAN": 383, "PBEsol": 378, "RPBE": 338, "LDA": 391}, "agreement": "The methods agree on the sign. They span 53, or 14% of their mean size.", "at_the_fault_r2SCAN": {"energy_for_each_cell_of_the_plane_meV": 157.6, "area_of_that_cell_ang2": 6.59, "on_the_coarser_mesh_mJ_per_m2": 390, "expansion_along_the_normal_ang": 0.04, "layers_by_cubic_or_hexagonal_stacking": "hhhhhchhhhh", "nearest_inequivalent_atoms": [{"element": "Ru", "height_ang": -4.23, "stacking": "hexagonal", "neighbours_ang": "3 Ru at 2.622, 3 Ru at 2.644, 6 Ru at 2.758", "bader_charge_e": 0.01}, {"element": "Ru", "height_ang": -2.15, "stacking": "hexagonal", "neighbours_ang": "3 Ru at 2.622, 3 Ru at 2.675, 6 Ru at 2.758", "bader_charge_e": 0.0}, {"element": "Ru", "height_ang": 0.0, "stacking": "cubic", "neighbours_ang": "6 Ru at 2.675, 6 Ru at 2.758", "bader_charge_e": -0.02}]}, "perfect_crystal_r2SCAN": {"space_group": "P6_3/mmc (194)", "unstrained_cell_to_which_the_indices_refer": {"a_ang": 2.704, "b_ang": 2.704, "c_ang": 4.263, "alpha": 90.0, "beta": 90.0, "gamma": 120.0}, "bulk_modulus_at_fixed_shape_and_sites_GPa": 338, "stress_xx_yy_zz_GPa_tension_positive": [12.4, 12.4, 0.0], "atoms": [{"element": "Ru", "neighbours_ang": "6 Ru at 2.642, 6 Ru at 2.758", "bader_charge_e": 0.0}]}, "structure_r2SCAN": {"space_group": "R-3m (166)", "cell_ang": [[2.758, 0.0, 0.0], [1.379, 2.389, 0.0], [-1.379, 0.796, 23.232]], "atoms_ang": ["Ru 0.000 0.000 -0.022", "Ru 1.379 0.796 2.085", "Ru 1.379 2.389 4.201", "Ru 1.379 0.796 6.311", "Ru 1.379 2.389 8.393", "Ru 1.379 0.796 10.542", "Ru 0.000 1.593 12.690", "Ru 1.379 0.796 14.773", "Ru 0.000 1.593 16.883", "Ru 1.379 0.796 18.999", "Ru 0.000 1.593 21.105"]}, "run_times": ["r²SCAN relaxation of the perfect crystal, in the DFT code (2 atoms): 19 s on 8 vCPUs (AMD EPYC).", "r²SCAN relaxation of a fault, with single points of it and of the perfect crystal, in the DFT code (11 atoms): 205 s on 16 vCPUs (AMD EPYC).", "PBEsol search for the perfect crystal's volume, in the DFT code (2 atoms): 7 s on 8 vCPUs (AMD EPYC).", "PBEsol single points on r²SCAN's structures, in the DFT code (11 atoms): 82 s on 16 vCPUs (AMD EPYC).", "RPBE search for the perfect crystal's volume, in the DFT code (2 atoms): 9 s on 8 vCPUs (AMD EPYC).", "RPBE single points on r²SCAN's structures, in the DFT code (11 atoms): 73 s on 16 vCPUs (AMD EPYC).", "LDA search for the perfect crystal's volume, in the DFT code (2 atoms): 7 s on 8 vCPUs (AMD EPYC).", "LDA single points on r²SCAN's structures, in the DFT code (11 atoms): 65 s on 16 vCPUs (AMD EPYC)."]}